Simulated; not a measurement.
{"formula": "Cs2UTeI5", "space_group": "I4mm", "property": "magnetic ground state among collinear orders", "method": {"name": "r²SCAN+U (U = 1 eV on uranium)", "program": "dft", "known_error": "On oxides and halides of Ce and uranium we have tested it on only two measured magnets, which are too few to give its error."}, "notes": ["The moments are spins alone, and a site's is that within a sphere whose radius is about 0.4 of its atom's shortest bond.", "A label such as I1 counts that element's sites, in the structure's order.", "The values with spin–orbit coupling rest on a further run, with no atom moved and the spins started along c. All the others leave it out. A small change in an actinide's spin doesn't show that the coupling matters little.", "The moments on uranium are the spins alone, without the orbital moment, which opposes the spin and is usually as large or larger. The real moments on uranium, and their order, may be quite different, or they may vanish.", "The ground state's band edges weren't searched for again with spin–orbit coupling, so its gap with that may be too wide. The ground state's two gaps alone don't show whether spin–orbit coupling has inverted the bands.", "In our tests on UO₂, CeO₂ and CeF₃, the gap in r²SCAN+U was about 1 to 3 eV too narrow (against the measured gaps in Chen and Kaltsoyannis, J. Phys. Chem. C 126, 11426, 2022; Lukens et al., Chemical Science, 2023; and Itoh et al., Journal of Luminescence, 2009).", "With spin–orbit coupling a gap in r²SCAN+U is usually too narrow, unless the bands are inverted, so it needn't be nearer the real one than the gap without."], "caution": "Some of these results are doubtful; see the notes after them.", "structure": {"cell": {"a": 8.464, "c": 11.877}, "sites": [["Cs", "4b", 0, 0.5, 0], ["U", "2a", 0, 0, 0.242], ["Te", "2a", 0, 0, 0.0041], ["I", "2a", 0, 0, 0.495], ["I", "8c", 0.2509, 0.2509, 0.2497]], "relaxed_in": "r²SCAN+U (U = 1 eV on uranium)", "starting_structure": "a calculated one from the Alexandria database"}, "values": {"magnetic_order": "antiferromagnetic", "kind_of_order_is_decided_in_this_method": true, "net_moment_μB_per_formula_unit": 0.0, "site_moments_μB": {"U": [1.8, -1.8], "Te": [0.24, -0.24], "I1": [0.08, -0.08], "I2": [0.06, -0.06]}, "with_spin_orbit": {"sizes_of_spin_moments_μB": {"U": 1.61, "Te": 0.18}}, "without_it_on_the_same_k_points": {"sizes_of_spin_moments_μB": {"U": 1.8, "Te": 0.24}}, "list_of_orders": [{"order": "the ground state's order (spins opposed in all of the U–U pairs at 8.45 Å)", "energy_meV_per_magnetic_atom": -23}, {"order": "spins opposed in half of the U–U pairs at 8.45 Å", "energy_meV_per_magnetic_atom": -13.8}, {"order": "parallel spins", "energy_meV_per_magnetic_atom": 0}, {"order": "no moments", "energy_meV_per_magnetic_atom": 1062}]}, "ground_state": {"method": "r²SCAN+U", "program": "dft", "energy_above_hull_meV_per_atom": 126}, "notes_on_the_results": {"notes": ["By their coarse meshes of k-points, the list's energies can be several meV off.", "Spins are opposed in all of the U–U pairs at 8.43 Å and in none at 8.46 Å. The spins form alternating (001) layers, 5.9 Å apart. With its spins parallel, the net moment is 1.00 μB per formula unit, which counts the spin outside the spheres too.", "This is the lowest state found from four collinear starts. The list's distances and energies, per U, are from rougher runs with fewer k-points, on the structure relaxed from parallel spins. With the two compared states relaxed and with the full k-points, this state lies 24 meV per U below parallel spins. In the list, the state at +1062 is a metal.", "The electrons with a U may settle in several states, and this is the lowest that a search found in this cell."]}}